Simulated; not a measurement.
{"formula": "Na3Bi", "space_group": "P6_3/mmc", "property": "phonon spectrum", "method": {"name": "harmonic phonons by finite displacements in r²SCAN+rVV10", "program": "Our DFT code for the forces and phonopy 4.13 for the interpolation, with our own scripts for the force constants and sums", "known_error": "In our tests of r²SCAN, 11 of 136 crystals with a measured structure had an imaginary mode, and in 7 crystals whose lowest mode was at 20i to 73i cm⁻¹, VASP's lay within 9 cm⁻¹ of it."}, "notes": ["The band gap in r²SCAN+rVV10 is too small for Born charges, so the LO–TO splitting is left out near Γ, and the top of each band of modes may be too low. So may the highest frequency, and any gap between the bands may be too wide or not be real.", "The zone's boundary is listed only where a wave doubles the cell.", "A negative frequency is an imaginary one.", "The vibrations are calculated without spin–orbit coupling, which can shift them with such heavy atoms.", "The remaining notes are on the crystal's structure and ground state.", "Without spin–orbit coupling, the gap in r²SCAN+rVV10 of a compound of Pb, Bi or Po can be far wider than the real one, as it is in PbTe and Bi₂Te₃.", "With spin–orbit coupling a gap in r²SCAN+rVV10 is usually too narrow, so it needn't be nearer the real one than the gap without."], "caution": "Some of these results are doubtful; see the notes after them.", "structure": {"cell": {"a": 5.397, "c": 9.601}, "sites": [["Na", "2b", 0, 0, 0.25], ["Na", "4f", "1/3", "2/3", 0.5832], ["Bi", "2c", "1/3", "2/3", 0.25]], "relaxed_in": "r²SCAN+rVV10", "starting_structure": "a measured one from the Crystallography Open Database"}, "values": {"has_imaginary_modes": null, "highest_frequency_cm-1": 209, "optical_frequencies_at_gamma_cm-1": [35, 35, 63, 70, 82, 84, 84, 98, 98, 126, 126, 127, 127, 137, 142, 185, 187, 187, 188, 188, 196], "frequencies_at_zone_boundary_cm-1": {"A": [24, 24, 24, 24, 52, 52, 79, 79, 91, 91, 91, 91, 127, 127, 127, 127, 142, 142, 188, 188, 188, 188, 195, 195], "M": [34, 35, 43, 48, 51, 55, 70, 71, 76, 76, 105, 105, 122, 122, 130, 134, 144, 150, 160, 184, 187, 190, 195, 209], "L": [44, 44, 46, 46, 53, 53, 71, 71, 76, 76, 99, 99, 126, 126, 127, 127, 149, 149, 171, 171, 188, 188, 206, 206]}, "dispersion_cm-1": {"(ζ, 0, 0)": {"ζ = 0": [0, 0, 0, 35, 35, 63, 70, 82, 84, 84, 98, 98, 126, 126, 127, 127, 137, 142, 185, 187, 187, 188, 188, 196], "ζ = 1/8*": [14, 17, 30, 37, 43, 60, 64, 69, 83, 96, 100, 100, 124, 126, 126, 128, 140, 142, 181, 185, 187, 188, 191, 198], "ζ = 1/4*": [25, 32, 40, 43, 53, 57, 59, 65, 80, 89, 102, 107, 124, 124, 125, 131, 142, 144, 172, 183, 187, 190, 193, 202], "ζ = 3/8*": [30, 36, 42, 43, 54, 58, 66, 68, 77, 80, 104, 106, 122, 123, 129, 133, 143, 148, 163, 183, 187, 190, 194, 207], "ζ = 1/2": [34, 35, 43, 48, 51, 55, 70, 71, 76, 76, 105, 105, 122, 122, 130, 134, 144, 150, 160, 184, 187, 190, 195, 209]}, "(ζ, ζ, 0)": {"ζ = 0": [0, 0, 0, 35, 35, 63, 70, 82, 84, 84, 98, 98, 126, 126, 127, 127, 137, 142, 185, 187, 187, 188, 188, 196], "ζ = 1/6*": [29, 36, 44, 45, 49, 58, 58, 59, 89, 89, 98, 106, 118, 120, 128, 138, 143, 144, 173, 174, 190, 191, 196, 202], "ζ = 1/4*": [21, 38, 48, 49, 52, 54, 66, 68, 90, 92, 98, 101, 111, 111, 136, 143, 144, 149, 165, 169, 191, 193, 200, 206], "ζ = 1/3": [-19, 45, 45, 55, 55, 56, 67, 71, 83, 99, 99, 101, 101, 105, 134, 143, 143, 157, 165, 165, 189, 189, 203, 203], "ζ = 1/2": [34, 35, 43, 48, 51, 55, 70, 71, 76, 76, 105, 105, 122, 122, 130, 134, 144, 150, 160, 184, 187, 190, 195, 209]}, "(0, 0, ζ)": {"ζ = 0": [0, 0, 0, 35, 35, 63, 70, 82, 84, 84, 98, 98, 126, 126, 127, 127, 137, 142, 185, 187, 187, 188, 188, 196], "ζ = 1/8*": [6, 6, 16, 34, 34, 63, 71, 82, 85, 85, 98, 98, 126, 126, 127, 127, 138, 142, 186, 187, 187, 188, 188, 197], "ζ = 1/4*": [13, 13, 30, 32, 32, 62, 74, 82, 86, 86, 96, 96, 126, 126, 127, 127, 140, 142, 187, 187, 188, 188, 189, 197], "ζ = 3/8*": [19, 19, 29, 29, 42, 58, 77, 81, 89, 89, 94, 94, 127, 127, 127, 127, 142, 142, 187, 187, 188, 188, 192, 197], "ζ = 1/2": [24, 24, 24, 24, 52, 52, 79, 79, 91, 91, 91, 91, 127, 127, 127, 127, 142, 142, 188, 188, 188, 188, 195, 195]}}, "density_of_states": {"bin_width_cm-1": 20, "percent_of_modes": [1, 7, 18, 9, 10, 9, 11, 9, 7, 14, 5], "percent_imaginary": 0.1}, "mean_frequency_cm-1": null, "zero_point_energy_meV_per_atom": null, "vibrational_entropy_J_per_K_mol_atoms": null, "isochoric_heat_capacity_J_per_K_mol_atoms": null}, "ground_state": {"method": "r²SCAN+rVV10", "program": "our DFT code", "energy_above_hull_meV_per_atom": 0, "magnetic_order": "none"}, "notes_on_the_results": {"notes": ["The force constants are from frozen waves at 4 distinct wavevectors, on a superlattice that is at least 10 Å across. The softest waves were calculated again with more k-points. One more wave was calculated, where the interpolation was imaginary.", "With so small a gap the electrons are smeared by 0.15 eV, as a metal's are, which can put some of them across it.", "It isn't settled whether any mode is imaginary. The lowest calculated mode is 19i cm⁻¹ at K. That mode's stiffness is within the calculation's noise of zero. It has 100% of its kinetic energy on Na. Na moves furthest.", "The sums over the modes don't count as values, since they need every mode to be real, which is in doubt. With every imaginary mode taken as a real one of the same size, the sums over the zone give a mean frequency of 112 cm⁻¹, a zero-point energy of 20.9 meV per atom, and at 298 K an entropy of 44.4 and a heat capacity of 24.2 J/(K·mol of atoms). The lowest gap in the spectrum runs from 153 to 160 cm⁻¹.", "The dispersion's lines are in the reciprocal axes of the conventional cell, and run from Γ up to the wave that doubles the primitive cell. A point with * is interpolated, which is least sure for the lowest branches, and can make a real mode imaginary. Here the interpolation may well make the lowest modes too soft. Without the LO–TO splitting, its longitudinal modes may be too low at ζ = 0, and any interpolated point is less sure."]}, "run_times": {"this_property": ["Our DFT code, r²SCAN+rVV10 single point, 2 runs (8 atoms): 13 s (405 k-points) and 20 s (600 k-points) on 4 vCPUs (AMD EPYC).", "Our DFT code, r²SCAN+rVV10 single point, 31 runs: from 12 s (8 atoms, 1,536 k-points) to 2.5 min (16 atoms, 768 k-points) on 16 vCPUs, summing to 38 min.", "phonopy, phonon spectrum and thermal properties from given force constants (8 atoms): 2 s on 4 vCPUs (Intel Xeon).", "phonopy, phonon density of states from given force constants (8 atoms): 2 s on 4 vCPUs (Intel Xeon).", "phonopy, phonon dispersion from given force constants (8 atoms): 2 s on 4 vCPUs (Intel Xeon).", "Together these used 10 vCPU-hours."]}}